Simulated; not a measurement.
{"material": "amorphous Hf₂Sc₂O₇ on 4H-SiC", "family": "amorphous insulators on GaN and silicon carbide", "design": {"channel": "4H-SiC", "host": "Sc", "guest": "Hf", "share": 0.5, "nitrogen": 0}, "what": "one periodic stack of partly crystallised Hf₂Sc₂O₇ and 4H-SiC(0001), with two interfaces", "formula": "Hf18Sc18C120H24O75Si120", "method": "Quenched from the melt with the learned potential PET-MAD, and partly relaxed in r²SCAN with the channel's inner planes held. The barriers use this stack's line-up, HSE06 edges for the channel, and dielectric-dependent PBE0 edges for the vibrating glass. The channel is two mirrored halves, whose backs are capped with hydrogen and face each other across a gap.", "check_against_measurements": {"summary": "Barriers for holes were compared with 18 photoemission values from three groups, mostly of simple oxides on GaN. A change of insulator within one group's values was 0.63 eV off, against 1.03 eV for predicting no change, but among the metal oxides alone it was hardly better than predicting no change. Barriers for electrons failed the same check (1.6 eV off, no better than no change), and oxynitrides, the interface's own dipole and the other properties are unchecked.", "properties": {"barrier for holes": {"bar": "missed, with an error in a change of 0.63 eV, where 0.5 was allowed and predicting no change gives 1.03", "least_change_taken_as_resolved": "0.65 eV"}}, "failed": {"barrier for electrons": "an error in a change of 1.63 eV, against a bar of 0.50 and 1.60 for predicting no change"}}, "known_limit": "Against 12 measured cases on GaN and SiC, ten of this method's conduction edges were within about 0.8 eV, as often high as low. MgO's was about 3 eV too low, and that of an oxide of Al and Ti 1.5 eV too high. So a change in the barrier for electrons between insulators was no better than predicting none.", "caveats": ["By our own rule, a cell is partly crystallised if its cations' strongest Bragg peak is over half a perfect crystal's. Glassy ones have 0.15 to 0.4 of it, and some lie between.", "The hybrid's gaps of these glasses can miss those of real films by about 2 eV either way. Silica's is 9.9 eV against a measured 8.9 (Afanas'ev and Stesmans, 2000), and MgO's barriers on GaN are 2.3 eV for holes and 0.1 for electrons, against a measured 1.2 and 2.8 (Supardan and colleagues, 2019)."], "against_photoemission": "This very pair wasn't compared. In the check's Al₂Hf₂O₇ on 4H-SiC, the insulator's conduction edge over the channel's valence edge is 0.24 eV below one group's measured value, and the barrier for holes is 1.01 eV above one group's measured value. In the check's HfO₂ on 4H-SiC, the insulator's conduction edge over the channel's valence edge is 0.23 eV above one group's measured value, and the barrier for holes is 0.57 eV above one group's measured value. This design may miss by another amount.", "quench_ps": 13.8, "partly_crystallised": true, "strongest_bragg_peak_of_the_cations": 0.584, "barriers_ev": {"electrons": 1.52, "holes": 1.422}, "r2scan_gap_at_one_k_point_ev": 2.677, "largest_force_left_ev_angstrom": 0.043, "structure_from_learned_potential": {"lattice_angstrom": [[9.228, 5.328, 0.0], [-9.228, 5.328, 0.0], [0.0, 0.0, 46.197]], "sites_fractional": [["Si", 0.9991, 0.5028, 0.5929], ["Si", 0.163, 0.835, 0.5941], ["Si", 0.0001, 0.0027, 0.5942], ["Si", 0.1638, 0.3346, 0.5931], ["Si", 0.3358, 0.6723, 0.5939], ["Si", 0.3307, 0.1698, 0.5931], ["Si", 0.5008, 0.5024, 0.5936], ["Si", 0.6632, 0.8348, 0.5941], ["Si", 0.4978, 0.002, 0.5943], ["Si", 0.6666, 0.3358, 0.5936], ["Si", 0.8326, 0.6708, 0.5942], ["Si", 0.8263, 0.1634, 0.5923], ["C", 0.1665, 0.6689, 0.5803], ["C", 0.3302, 0.0015, 0.5807], ["C", 0.1646, 0.1686, 0.5795], ["C", 0.333, 0.5024, 0.5808], ["C", 0.4998, 0.8365, 0.5796], ["C", 0.4997, 0.3352, 0.5799], ["C", 0.6665, 0.6692, 0.5803], ["C", 0.8319, 0.9989, 0.5802], ["C", 0.6629, 0.1686, 0.5796], ["C", 0.8329, 0.5037, 0.5805], ["C", 0.9979, 0.8351, 0.5802], ["C", 0.9968, 0.3347, 0.5798], ["Si", 0.1668, 0.6672, 0.539], ["Si", 0.3327, 0.0001, 0.5392], ["Si", 0.1661, 0.1667, 0.5387], ["Si", 0.3334, 0.5006, 0.5391], ["Si", 0.5001, 0.8339, 0.5389], ["Si", 0.4999, 0.3335, 0.5388], ["Si", 0.6668, 0.6673, 0.539], ["Si", 0.8329, 0.9993, 0.539], ["Si", 0.6656, 0.1669, 0.5388], ["Si", 0.8332, 0.5007, 0.5389], ["Si", 0.9994, 0.8336, 0.539], ["Si", 0.9995, 0.3337, 0.5387], ["C", 0.1667, 0.5, 0.5252], ["C", 0.3333, 0.8333, 0.5252], ["C", 0.1667, 1.0, 0.5252], ["C", 0.3333, 0.3333, 0.5252], ["C", 0.5, 0.6667, 0.5252], ["C", 0.5, 0.1667, 0.5252], ["C", 0.6667, 0.5, 0.5252], ["C", 0.8333, 0.8333, 0.5252], ["C", 0.6667, 1.0, 0.5252], ["C", 0.8333, 0.3333, 0.5252], ["C", 0.0, 0.6667, 0.5252], ["C", 0.0, 0.1667, 0.5252], ["Si", 0.1667, 0.5, 0.4842], ["Si", 0.3333, 0.8333, 0.4842], ["Si", 0.1667, 1.0, 0.4842], ["Si", 0.3333, 0.3333, 0.4842], ["Si", 0.5, 0.6667, 0.4842], ["Si", 0.5, 0.1667, 0.4842], ["Si", 0.6667, 0.5, 0.4842], ["Si", 0.8333, 0.8333, 0.4842], ["Si", 0.6667, 1.0, 0.4842], ["Si", 0.8333, 0.3333, 0.4842], ["Si", 0.0, 0.6667, 0.4842], ["Si", 0.0, 0.1667, 0.4842], ["C", 0.1667, 0.6667, 0.4705], ["C", 0.3333, 0.0, 0.4705], ["C", 0.1667, 0.1667, 0.4705], ["C", 0.3333, 0.5, 0.4705], ["C", 0.5, 0.8333, 0.4705], ["C", 0.5, 0.3333, 0.4705], ["C", 0.6667, 0.6667, 0.4705], ["C", 0.8333, 0.0, 0.4705], ["C", 0.6667, 0.1667, 0.4705], ["C", 0.8333, 0.5, 0.4705], ["C", 0.0, 0.8333, 0.4705], ["C", 0.0, 0.3333, 0.4705], ["Si", 0.1667, 0.6667, 0.4297], ["Si", 0.3333, 0.0, 0.4297], ["Si", 0.1667, 0.1667, 0.4297], ["Si", 0.3333, 0.5, 0.4297], ["Si", 0.5, 0.8333, 0.4297], ["Si", 0.5, 0.3333, 0.4297], ["Si", 0.6667, 0.6667, 0.4297], ["Si", 0.8333, 0.0, 0.4297], ["Si", 0.6667, 0.1667, 0.4297], ["Si", 0.8333, 0.5, 0.4297], ["Si", 0.0, 0.8333, 0.4297], ["Si", 0.0, 0.3333, 0.4297], ["C", 1.0, 0.5, 0.4162], ["C", 0.1667, 0.8333, 0.4162], ["C", 0.0, 0.0, 0.4162], ["C", 0.1667, 0.3333, 0.4162], ["C", 0.3333, 0.6667, 0.4162], ["C", 0.3333, 0.1667, 0.4162], ["C", 0.5, 0.5, 0.4162], ["C", 0.6667, 0.8333, 0.4162], ["C", 0.5, 1.0, 0.4162], ["C", 0.6667, 0.3333, 0.4162], ["C", 0.8333, 0.6667, 0.4162], ["C", 0.8333, 0.1667, 0.4162], ["Si", 1.0, 0.5, 0.3752], ["Si", 0.1667, 0.8333, 0.3752], ["Si", 0.0, 0.0, 0.3752], ["Si", 0.1667, 0.3333, 0.3752], ["Si", 0.3333, 0.6667, 0.3752], ["Si", 0.3333, 0.1667, 0.3752], ["Si", 0.5, 0.5, 0.3752], ["Si", 0.6667, 0.8333, 0.3752], ["Si", 0.5, 1.0, 0.3752], ["Si", 0.6667, 0.3333, 0.3752], ["Si", 0.8333, 0.6667, 0.3752], ["Si", 0.8333, 0.1667, 0.3752], ["C", 0.1667, 0.6667, 0.3615], ["C", 0.3333, 0.0, 0.3615], ["C", 0.1667, 0.1667, 0.3615], ["C", 0.3333, 0.5, 0.3615], ["C", 0.5, 0.8333, 0.3615], ["C", 0.5, 0.3333, 0.3615], ["C", 0.6667, 0.6667, 0.3615], ["C", 0.8333, 0.0, 0.3615], ["C", 0.6667, 0.1667, 0.3615], ["C", 0.8333, 0.5, 0.3615], ["C", 0.0, 0.8333, 0.3615], ["C", 0.0, 0.3333, 0.3615], ["H", 0.1667, 0.6667, 0.3384], ["H", 0.3333, 0.0, 0.3384], ["H", 0.1667, 0.1667, 0.3384], ["H", 0.3333, 0.5, 0.3384], ["H", 0.5, 0.8333, 0.3384], ["H", 0.5, 0.3333, 0.3384], ["H", 0.6667, 0.6667, 0.3384], ["H", 0.8333, 0.0, 0.3384], ["H", 0.6667, 0.1667, 0.3384], ["H", 0.8333, 0.5, 0.3384], ["H", 0.0, 0.8333, 0.3384], ["H", 0.0, 0.3333, 0.3384], ["Si", 0.0029, 0.5014, 0.0006], ["Si", 0.168, 0.8335, 0.0004], ["Si", 0.002, 0.0021, 0.0003], ["Si", 0.1711, 0.336, 0.9989], ["Si", 0.3358, 0.6679, 0.0005], ["Si", 0.3352, 0.1672, 0.9998], ["Si", 0.5023, 0.5022, 0.9991], ["Si", 0.6693, 0.8359, 0.0003], ["Si", 0.5004, 0.001, 0.9998], ["Si", 0.6651, 0.331, 0.0012], ["Si", 0.8345, 0.6662, 1.0], ["Si", 0.8361, 0.1679, 1.0], ["C", 0.1688, 0.6677, 0.0136], ["C", 0.334, 0.9997, 0.0136], ["C", 0.1683, 0.1677, 0.0131], ["C", 0.3366, 0.5025, 0.0135], ["C", 0.502, 0.8349, 0.0133], ["C", 0.5003, 0.335, 0.0135], ["C", 0.6694, 0.6684, 0.013], ["C", 0.8353, 0.001, 0.0137], ["C", 0.6674, 0.1655, 0.0135], ["C", 0.8346, 0.5002, 0.0135], ["C", 0.0009, 0.8335, 0.0131], ["C", 0.0027, 0.3351, 0.0131], ["Si", 0.1671, 0.6668, 0.0547], ["Si", 0.3334, 1.0, 0.0545], ["Si", 0.1669, 0.167, 0.0542], ["Si", 0.3339, 0.5003, 0.0543], ["Si", 0.5003, 0.8336, 0.0545], ["Si", 0.4996, 0.3337, 0.0544], ["Si", 0.667, 0.6669, 0.0543], ["Si", 0.8337, 0.0002, 0.0546], ["Si", 0.6666, 0.1662, 0.0545], ["Si", 0.8335, 0.5001, 0.0546], ["Si", 0.0001, 0.8334, 0.0545], ["Si", 0.0006, 0.3337, 0.0543], ["C", 0.1667, 0.5, 0.068], ["C", 0.3333, 0.8333, 0.068], ["C", 0.1667, 1.0, 0.068], ["C", 0.3333, 0.3333, 0.068], ["C", 0.5, 0.6667, 0.068], ["C", 0.5, 0.1667, 0.068], ["C", 0.6667, 0.5, 0.068], ["C", 0.8333, 0.8333, 0.068], ["C", 0.6667, 1.0, 0.068], ["C", 0.8333, 0.3333, 0.068], ["C", 0.0, 0.6667, 0.068], ["C", 0.0, 0.1667, 0.068], ["Si", 0.1667, 0.5, 0.109], ["Si", 0.3333, 0.8333, 0.109], ["Si", 0.1667, 1.0, 0.109], ["Si", 0.3333, 0.3333, 0.109], ["Si", 0.5, 0.6667, 0.109], ["Si", 0.5, 0.1667, 0.109], ["Si", 0.6667, 0.5, 0.109], ["Si", 0.8333, 0.8333, 0.109], ["Si", 0.6667, 1.0, 0.109], ["Si", 0.8333, 0.3333, 0.109], ["Si", 0.0, 0.6667, 0.109], ["Si", 0.0, 0.1667, 0.109], ["C", 0.1667, 0.6667, 0.1227], ["C", 0.3333, 0.0, 0.1227], ["C", 0.1667, 0.1667, 0.1227], ["C", 0.3333, 0.5, 0.1227], ["C", 0.5, 0.8333, 0.1227], ["C", 0.5, 0.3333, 0.1227], ["C", 0.6667, 0.6667, 0.1227], ["C", 0.8333, 0.0, 0.1227], ["C", 0.6667, 0.1667, 0.1227], ["C", 0.8333, 0.5, 0.1227], ["C", 0.0, 0.8333, 0.1227], ["C", 0.0, 0.3333, 0.1227], ["Si", 0.1667, 0.6667, 0.1635], ["Si", 0.3333, 0.0, 0.1635], ["Si", 0.1667, 0.1667, 0.1635], ["Si", 0.3333, 0.5, 0.1635], ["Si", 0.5, 0.8333, 0.1635], ["Si", 0.5, 0.3333, 0.1635], ["Si", 0.6667, 0.6667, 0.1635], ["Si", 0.8333, 0.0, 0.1635], ["Si", 0.6667, 0.1667, 0.1635], ["Si", 0.8333, 0.5, 0.1635], ["Si", 0.0, 0.8333, 0.1635], ["Si", 0.0, 0.3333, 0.1635], ["C", 1.0, 0.5, 0.177], ["C", 0.1667, 0.8333, 0.177], ["C", 0.0, 0.0, 0.177], ["C", 0.1667, 0.3333, 0.177], ["C", 0.3333, 0.6667, 0.177], ["C", 0.3333, 0.1667, 0.177], ["C", 0.5, 0.5, 0.177], ["C", 0.6667, 0.8333, 0.177], ["C", 0.5, 1.0, 0.177], ["C", 0.6667, 0.3333, 0.177], ["C", 0.8333, 0.6667, 0.177], ["C", 0.8333, 0.1667, 0.177], ["Si", 1.0, 0.5, 0.218], ["Si", 0.1667, 0.8333, 0.218], ["Si", 0.0, 0.0, 0.218], ["Si", 0.1667, 0.3333, 0.218], ["Si", 0.3333, 0.6667, 0.218], ["Si", 0.3333, 0.1667, 0.218], ["Si", 0.5, 0.5, 0.218], ["Si", 0.6667, 0.8333, 0.218], ["Si", 0.5, 1.0, 0.218], ["Si", 0.6667, 0.3333, 0.218], ["Si", 0.8333, 0.6667, 0.218], ["Si", 0.8333, 0.1667, 0.218], ["C", 0.1667, 0.6667, 0.2317], ["C", 0.3333, 0.0, 0.2317], ["C", 0.1667, 0.1667, 0.2317], ["C", 0.3333, 0.5, 0.2317], ["C", 0.5, 0.8333, 0.2317], ["C", 0.5, 0.3333, 0.2317], ["C", 0.6667, 0.6667, 0.2317], ["C", 0.8333, 0.0, 0.2317], ["C", 0.6667, 0.1667, 0.2317], ["C", 0.8333, 0.5, 0.2317], ["C", 0.0, 0.8333, 0.2317], ["C", 0.0, 0.3333, 0.2317], ["H", 0.1667, 0.6667, 0.2548], ["H", 0.3333, 0.0, 0.2548], ["H", 0.1667, 0.1667, 0.2548], ["H", 0.3333, 0.5, 0.2548], ["H", 0.5, 0.8333, 0.2548], ["H", 0.5, 0.3333, 0.2548], ["H", 0.6667, 0.6667, 0.2548], ["H", 0.8333, 0.0, 0.2548], ["H", 0.6667, 0.1667, 0.2548], ["H", 0.8333, 0.5, 0.2548], ["H", 0.0, 0.8333, 0.2548], ["H", 0.0, 0.3333, 0.2548], ["O", 0.4919, 0.1773, 0.6824], ["O", 0.4928, 0.9946, 0.9638], ["Hf", 0.1389, 0.661, 0.7169], ["Sc", 0.1901, 0.4501, 0.773], ["Hf", 0.6542, 0.6816, 0.6598], ["O", 0.3761, 0.5416, 0.7969], ["Sc", 0.136, 0.1538, 0.7499], ["O", 0.9966, 0.9954, 0.9642], ["Sc", 0.7225, 0.57, 0.8182], ["Hf", 0.1776, 0.6549, 0.9344], ["Hf", 0.0705, 0.3523, 0.8775], ["Sc", 0.349, 0.5032, 0.7043], ["O", 0.5956, 0.8578, 0.75], ["O", 0.3153, 0.1609, 0.7344], ["O", 0.4938, 0.0452, 0.7297], ["O", 0.1461, 0.8228, 0.6296], ["O", 0.998, 0.5033, 0.6299], ["Hf", 0.3141, 0.0171, 0.7049], ["O", 0.6616, 0.5028, 0.6761], ["O", 0.8336, 0.4867, 0.8005], ["O", 0.5349, 0.4877, 0.8452], ["O", 0.5097, 0.5141, 0.9637], ["O", 0.5001, 0.6853, 0.6822], ["O", 0.6607, 0.012, 0.688], ["Sc", 0.0007, 0.3279, 0.712], ["O", 0.7141, 0.5202, 0.9103], ["O", 0.4898, 0.3092, 0.7934], ["O", 0.3828, 0.3514, 0.9063], ["O", 0.8159, 0.1542, 0.6271], ["O", 0.6715, 0.3387, 0.7362], ["O", 0.6865, 0.015, 0.9128], ["O", 0.6671, 0.3267, 0.9659], ["O", 0.8331, 0.6758, 0.631], ["O", 0.6984, 0.6671, 0.7861], ["Hf", 0.3747, 0.0587, 0.9323], ["O", 0.207, 0.3513, 0.8503], ["O", 0.9463, 0.0098, 0.7389], ["Hf", 0.6691, 0.1922, 0.7056], ["O", 0.5138, 0.5052, 0.6292], ["O", 0.3423, 0.3455, 0.6785], ["O", 0.8356, 0.6608, 0.9634], ["O", 0.0208, 0.198, 0.9081], ["O", 0.5272, 0.1859, 0.9049], ["O", 0.1881, 0.5089, 0.9111], ["Hf", 0.3465, 0.3595, 0.8198], ["O", 0.4977, 0.9985, 0.6291], ["Sc", 0.3308, 0.452, 0.9333], ["Sc", 0.8247, 0.3638, 0.7663], ["O", 0.1611, 0.827, 0.9643], ["O", 0.3349, 0.6754, 0.9642], ["Sc", 0.4955, 0.3351, 0.7503], ["O", 0.8208, 0.8279, 0.6822], ["O", 0.5525, 0.0635, 0.8516], ["O", 0.1557, 0.0149, 0.6813], ["O", 0.001, 0.3727, 0.7906], ["O", 0.8499, 0.3536, 0.9083], ["O", 0.1989, 0.2629, 0.7871], ["Hf", 0.881, 0.0602, 0.9333], ["O", 0.1484, 0.3259, 0.6285], ["O", 0.8171, 0.1855, 0.7325], ["Sc", 0.7707, 0.9579, 0.7198], ["O", 0.7099, 0.3617, 0.8603], ["Sc", 0.9972, 0.8503, 0.6598], ["Hf", 0.4945, 0.3286, 0.6555], ["O", 0.219, 0.8561, 0.7361], ["Sc", 0.5132, 0.8789, 0.6595], ["Hf", 0.8164, 0.455, 0.9392], ["Sc", 0.5402, 0.6598, 0.7679], ["Hf", 0.016, 0.8503, 0.9353], ["Sc", 0.9638, 0.3033, 0.6489], ["O", 0.3433, 0.8464, 0.9191], ["O", 0.0193, 0.5002, 0.8581], ["Hf", 0.6929, 0.1676, 0.8812], ["O", 0.6492, 0.8239, 0.6299], ["O", 0.8568, 0.6749, 0.8512], ["Hf", 0.5053, 0.1352, 0.8155], ["O", 0.8432, 0.1639, 0.965], ["O", 0.4766, 0.5047, 0.7372], ["O", 0.1836, 0.9905, 0.915], ["O", 0.3442, 0.1605, 0.9649], ["O", 0.3398, 0.6865, 0.6295], ["O", 0.8462, 0.3451, 0.6809], ["O", 0.1851, 0.3443, 0.9644], ["Sc", 0.8802, 0.3527, 0.8242], ["O", 0.0034, 0.6623, 0.9162], ["O", 0.7008, 0.2097, 0.7995], ["Sc", 0.1602, 0.1818, 0.6578], ["Sc", 0.8363, 0.5065, 0.6591], ["O", 0.3866, 0.2041, 0.8446], ["Hf", 0.416, 0.878, 0.7556], ["Sc", 0.6675, 0.6564, 0.9336], ["O", 0.3163, 0.834, 0.6833], ["Sc", 0.1831, 0.6817, 0.6531], ["O", 0.0125, 0.674, 0.6806], ["O", 0.0141, 0.0055, 0.6299], ["O", 0.3309, 0.1871, 0.6288], ["O", 0.6671, 0.8396, 0.9642], ["O", 0.4001, 0.9565, 0.7925], ["O", 0.9932, 0.4907, 0.7372], ["Hf", 0.8823, 0.5523, 0.8763], ["O", 0.6707, 0.3498, 0.6295], ["O", 0.2957, 0.6559, 0.7453], ["O", 0.0065, 0.5149, 0.9643], ["O", 0.502, 0.6709, 0.9186], ["Hf", 0.5047, 0.3408, 0.8759], ["O", 0.8438, 0.8529, 0.9195], ["O", 0.0153, 0.2086, 0.6799], ["Hf", 0.5231, 0.8508, 0.9348], ["O", 0.1722, 0.3497, 0.7335], ["O", 0.1686, 0.5284, 0.6885], ["O", 0.8732, 0.2158, 0.8586]]}, "structure_after_r2scan": {"lattice_angstrom": [[9.228, 5.328, 0.0], [-9.228, 5.328, 0.0], [0.0, 0.0, 46.197]], "sites_fractional": [["Si", 0.9982, 0.5, 0.5926], ["Si", 0.1623, 0.8324, 0.5939], ["Si", 0.9998, 0.0005, 0.5939], ["Si", 0.1629, 0.3321, 0.5929], ["Si", 0.3349, 0.6701, 0.5936], ["Si", 0.3304, 0.168, 0.5928], ["Si", 0.4998, 0.5001, 0.5934], ["Si", 0.6623, 0.8326, 0.5937], ["Si", 0.4975, 0.0001, 0.594], ["Si", 0.6655, 0.3334, 0.5933], ["Si", 0.8319, 0.6685, 0.5939], ["Si", 0.8259, 0.1616, 0.5921], ["C", 0.1656, 0.6667, 0.5801], ["C", 0.3298, 0.9997, 0.5806], ["C", 0.1643, 0.1669, 0.5794], ["C", 0.3322, 0.5004, 0.5807], ["C", 0.4992, 0.8347, 0.5794], ["C", 0.499, 0.3334, 0.5796], ["C", 0.6656, 0.6672, 0.5801], ["C", 0.8314, 0.9971, 0.58], ["C", 0.6626, 0.1668, 0.5794], ["C", 0.8323, 0.5017, 0.5803], ["C", 0.9974, 0.8332, 0.5799], ["C", 0.9964, 0.3327, 0.5795], ["Si", 0.1666, 0.6667, 0.5389], ["Si", 0.3326, 0.9998, 0.5392], ["Si", 0.166, 0.1664, 0.5387], ["Si", 0.3333, 0.5001, 0.5392], ["Si", 0.5, 0.8336, 0.5388], ["Si", 0.4998, 0.3331, 0.5388], ["Si", 0.6667, 0.6669, 0.539], ["Si", 0.8329, 0.9989, 0.539], ["Si", 0.6654, 0.1666, 0.5388], ["Si", 0.8331, 0.5004, 0.5389], ["Si", 0.9994, 0.8333, 0.539], ["Si", 0.9994, 0.3333, 0.5387], ["C", 0.1667, 0.5, 0.5252], ["C", 0.3333, 0.8333, 0.5252], ["C", 0.1667, 1.0, 0.5252], ["C", 0.3333, 0.3333, 0.5252], ["C", 0.5, 0.6667, 0.5252], ["C", 0.5, 0.1667, 0.5252], ["C", 0.6667, 0.5, 0.5252], ["C", 0.8333, 0.8333, 0.5252], ["C", 0.6667, 1.0, 0.5252], ["C", 0.8333, 0.3333, 0.5252], ["C", 0.0, 0.6667, 0.5252], ["C", 0.0, 0.1667, 0.5252], ["Si", 0.1667, 0.5, 0.4842], ["Si", 0.3333, 0.8333, 0.4842], ["Si", 0.1667, 1.0, 0.4842], ["Si", 0.3333, 0.3333, 0.4842], ["Si", 0.5, 0.6667, 0.4842], ["Si", 0.5, 0.1667, 0.4842], ["Si", 0.6667, 0.5, 0.4842], ["Si", 0.8333, 0.8333, 0.4842], ["Si", 0.6667, 1.0, 0.4842], ["Si", 0.8333, 0.3333, 0.4842], ["Si", 0.0, 0.6667, 0.4842], ["Si", 0.0, 0.1667, 0.4842], ["C", 0.1667, 0.6667, 0.4705], ["C", 0.3333, 0.0, 0.4705], ["C", 0.1667, 0.1667, 0.4705], ["C", 0.3333, 0.5, 0.4705], ["C", 0.5, 0.8333, 0.4705], ["C", 0.5, 0.3333, 0.4705], ["C", 0.6667, 0.6667, 0.4705], ["C", 0.8333, 0.0, 0.4705], ["C", 0.6667, 0.1667, 0.4705], ["C", 0.8333, 0.5, 0.4705], ["C", 0.0, 0.8333, 0.4705], ["C", 0.0, 0.3333, 0.4705], ["Si", 0.1667, 0.6667, 0.4297], ["Si", 0.3333, 0.0, 0.4297], ["Si", 0.1667, 0.1667, 0.4297], ["Si", 0.3333, 0.5, 0.4297], ["Si", 0.5, 0.8333, 0.4297], ["Si", 0.5, 0.3333, 0.4297], ["Si", 0.6667, 0.6667, 0.4297], ["Si", 0.8333, 0.0, 0.4297], ["Si", 0.6667, 0.1667, 0.4297], ["Si", 0.8333, 0.5, 0.4297], ["Si", 0.0, 0.8333, 0.4297], ["Si", 0.0, 0.3333, 0.4297], ["C", 1.0, 0.5, 0.4162], ["C", 0.1667, 0.8333, 0.4162], ["C", 0.0, 0.0, 0.4162], ["C", 0.1667, 0.3333, 0.4162], ["C", 0.3333, 0.6667, 0.4162], ["C", 0.3333, 0.1667, 0.4162], ["C", 0.5, 0.5, 0.4162], ["C", 0.6667, 0.8333, 0.4162], ["C", 0.5, 1.0, 0.4162], ["C", 0.6667, 0.3333, 0.4162], ["C", 0.8333, 0.6667, 0.4162], ["C", 0.8333, 0.1667, 0.4162], ["Si", 1.0, 0.5, 0.3752], ["Si", 0.1667, 0.8333, 0.3752], ["Si", 0.0, 0.0, 0.3752], ["Si", 0.1667, 0.3333, 0.3752], ["Si", 0.3333, 0.6667, 0.3752], ["Si", 0.3333, 0.1667, 0.3752], ["Si", 0.5, 0.5, 0.3752], ["Si", 0.6667, 0.8333, 0.3752], ["Si", 0.5, 1.0, 0.3752], ["Si", 0.6667, 0.3333, 0.3752], ["Si", 0.8333, 0.6667, 0.3752], ["Si", 0.8333, 0.1667, 0.3752], ["C", 0.1667, 0.6667, 0.3615], ["C", 0.3333, 0.0, 0.3615], ["C", 0.1667, 0.1667, 0.3615], ["C", 0.3333, 0.5, 0.3615], ["C", 0.5, 0.8333, 0.3615], ["C", 0.5, 0.3333, 0.3615], ["C", 0.6667, 0.6667, 0.3615], ["C", 0.8333, 0.0, 0.3615], ["C", 0.6667, 0.1667, 0.3615], ["C", 0.8333, 0.5, 0.3615], ["C", 0.0, 0.8333, 0.3615], ["C", 0.0, 0.3333, 0.3615], ["H", 0.1667, 0.6667, 0.3384], ["H", 0.3333, 0.0, 0.3384], ["H", 0.1667, 0.1667, 0.3384], ["H", 0.3333, 0.5, 0.3384], ["H", 0.5, 0.8333, 0.3384], ["H", 0.5, 0.3333, 0.3384], ["H", 0.6667, 0.6667, 0.3384], ["H", 0.8333, 0.0, 0.3384], ["H", 0.6667, 0.1667, 0.3384], ["H", 0.8333, 0.5, 0.3384], ["H", 0.0, 0.8333, 0.3384], ["H", 0.0, 0.3333, 0.3384], ["Si", 0.0027, 0.4998, 0.0005], ["Si", 0.1682, 0.8325, 0.0003], ["Si", 0.0022, 0.0007, 0.0002], ["Si", 0.1707, 0.3341, 0.9988], ["Si", 0.3356, 0.6661, 0.0004], ["Si", 0.3353, 0.1658, 0.9995], ["Si", 0.5022, 0.5006, 0.9991], ["Si", 0.6694, 0.8346, 0.0002], ["Si", 0.5005, 0.9997, 0.9997], ["Si", 0.6649, 0.3294, 0.0009], ["Si", 0.8343, 0.6647, 0.9998], ["Si", 0.8361, 0.1666, 0.9998], ["C", 0.1688, 0.6665, 0.0135], ["C", 0.3342, 0.9988, 0.0135], ["C", 0.1686, 0.1664, 0.013], ["C", 0.3364, 0.5009, 0.0134], ["C", 0.5019, 0.8335, 0.0132], ["C", 0.5004, 0.3336, 0.0134], ["C", 0.6693, 0.6672, 0.0129], ["C", 0.8355, 0.9999, 0.0136], ["C", 0.6675, 0.1645, 0.0135], ["C", 0.8344, 0.4987, 0.0133], ["C", 0.0009, 0.8322, 0.013], ["C", 0.0026, 0.3338, 0.0131], ["Si", 0.1671, 0.6665, 0.0546], ["Si", 0.3334, 0.9997, 0.0544], ["Si", 0.167, 0.1667, 0.0541], ["Si", 0.3339, 0.5, 0.0542], ["Si", 0.5003, 0.8334, 0.0544], ["Si", 0.4996, 0.3334, 0.0543], ["Si", 0.667, 0.6667, 0.0542], ["Si", 0.8337, 1.0, 0.0545], ["Si", 0.6666, 0.1659, 0.0544], ["Si", 0.8334, 0.4998, 0.0545], ["Si", 1.0, 0.8331, 0.0543], ["Si", 0.0005, 0.3334, 0.0542], ["C", 0.1667, 0.5, 0.068], ["C", 0.3333, 0.8333, 0.068], ["C", 0.1667, 1.0, 0.068], ["C", 0.3333, 0.3333, 0.068], ["C", 0.5, 0.6667, 0.068], ["C", 0.5, 0.1667, 0.068], ["C", 0.6667, 0.5, 0.068], ["C", 0.8333, 0.8333, 0.068], ["C", 0.6667, 1.0, 0.068], ["C", 0.8333, 0.3333, 0.068], ["C", 0.0, 0.6667, 0.068], ["C", 0.0, 0.1667, 0.068], ["Si", 0.1667, 0.5, 0.109], ["Si", 0.3333, 0.8333, 0.109], ["Si", 0.1667, 1.0, 0.109], ["Si", 0.3333, 0.3333, 0.109], ["Si", 0.5, 0.6667, 0.109], ["Si", 0.5, 0.1667, 0.109], ["Si", 0.6667, 0.5, 0.109], ["Si", 0.8333, 0.8333, 0.109], ["Si", 0.6667, 1.0, 0.109], ["Si", 0.8333, 0.3333, 0.109], ["Si", 0.0, 0.6667, 0.109], ["Si", 0.0, 0.1667, 0.109], ["C", 0.1667, 0.6667, 0.1227], ["C", 0.3333, 0.0, 0.1227], ["C", 0.1667, 0.1667, 0.1227], ["C", 0.3333, 0.5, 0.1227], ["C", 0.5, 0.8333, 0.1227], ["C", 0.5, 0.3333, 0.1227], ["C", 0.6667, 0.6667, 0.1227], ["C", 0.8333, 0.0, 0.1227], ["C", 0.6667, 0.1667, 0.1227], ["C", 0.8333, 0.5, 0.1227], ["C", 0.0, 0.8333, 0.1227], ["C", 0.0, 0.3333, 0.1227], ["Si", 0.1667, 0.6667, 0.1635], ["Si", 0.3333, 0.0, 0.1635], ["Si", 0.1667, 0.1667, 0.1635], ["Si", 0.3333, 0.5, 0.1635], ["Si", 0.5, 0.8333, 0.1635], ["Si", 0.5, 0.3333, 0.1635], ["Si", 0.6667, 0.6667, 0.1635], ["Si", 0.8333, 0.0, 0.1635], ["Si", 0.6667, 0.1667, 0.1635], ["Si", 0.8333, 0.5, 0.1635], ["Si", 0.0, 0.8333, 0.1635], ["Si", 0.0, 0.3333, 0.1635], ["C", 1.0, 0.5, 0.177], ["C", 0.1667, 0.8333, 0.177], ["C", 0.0, 0.0, 0.177], ["C", 0.1667, 0.3333, 0.177], ["C", 0.3333, 0.6667, 0.177], ["C", 0.3333, 0.1667, 0.177], ["C", 0.5, 0.5, 0.177], ["C", 0.6667, 0.8333, 0.177], ["C", 0.5, 1.0, 0.177], ["C", 0.6667, 0.3333, 0.177], ["C", 0.8333, 0.6667, 0.177], ["C", 0.8333, 0.1667, 0.177], ["Si", 1.0, 0.5, 0.218], ["Si", 0.1667, 0.8333, 0.218], ["Si", 0.0, 0.0, 0.218], ["Si", 0.1667, 0.3333, 0.218], ["Si", 0.3333, 0.6667, 0.218], ["Si", 0.3333, 0.1667, 0.218], ["Si", 0.5, 0.5, 0.218], ["Si", 0.6667, 0.8333, 0.218], ["Si", 0.5, 1.0, 0.218], ["Si", 0.6667, 0.3333, 0.218], ["Si", 0.8333, 0.6667, 0.218], ["Si", 0.8333, 0.1667, 0.218], ["C", 0.1667, 0.6667, 0.2317], ["C", 0.3333, 0.0, 0.2317], ["C", 0.1667, 0.1667, 0.2317], ["C", 0.3333, 0.5, 0.2317], ["C", 0.5, 0.8333, 0.2317], ["C", 0.5, 0.3333, 0.2317], ["C", 0.6667, 0.6667, 0.2317], ["C", 0.8333, 0.0, 0.2317], ["C", 0.6667, 0.1667, 0.2317], ["C", 0.8333, 0.5, 0.2317], ["C", 0.0, 0.8333, 0.2317], ["C", 0.0, 0.3333, 0.2317], ["H", 0.1667, 0.6667, 0.2548], ["H", 0.3333, 0.0, 0.2548], ["H", 0.1667, 0.1667, 0.2548], ["H", 0.3333, 0.5, 0.2548], ["H", 0.5, 0.8333, 0.2548], ["H", 0.5, 0.3333, 0.2548], ["H", 0.6667, 0.6667, 0.2548], ["H", 0.8333, 0.0, 0.2548], ["H", 0.6667, 0.1667, 0.2548], ["H", 0.8333, 0.5, 0.2548], ["H", 0.0, 0.8333, 0.2548], ["H", 0.0, 0.3333, 0.2548], ["O", 0.4907, 0.1711, 0.6821], ["O", 0.4927, 0.9918, 0.9638], ["Hf", 0.1326, 0.6502, 0.7167], ["Sc", 0.1952, 0.4402, 0.773], ["Hf", 0.6518, 0.6763, 0.6593], ["O", 0.3809, 0.5317, 0.7968], ["Sc", 0.1332, 0.141, 0.7502], ["O", 0.9969, 0.9924, 0.9642], ["Sc", 0.7265, 0.5617, 0.818], ["Hf", 0.1778, 0.6502, 0.9344], ["Hf", 0.0737, 0.3465, 0.8778], ["Sc", 0.3482, 0.4984, 0.7048], ["O", 0.5925, 0.8454, 0.7488], ["O", 0.3132, 0.1513, 0.7343], ["O", 0.4915, 0.0313, 0.7287], ["O", 0.1438, 0.8163, 0.6293], ["O", 0.9963, 0.4982, 0.6295], ["Hf", 0.3131, 0.0087, 0.7045], ["O", 0.6607, 0.4988, 0.6757], ["O", 0.8368, 0.4778, 0.8], ["O", 0.5386, 0.4805, 0.8449], ["O", 0.51, 0.5116, 0.9636], ["O", 0.4972, 0.6782, 0.6819], ["O", 0.6595, 0.0051, 0.6871], ["Sc", 0.999, 0.318, 0.7122], ["O", 0.7144, 0.516, 0.9099], ["O", 0.4936, 0.2996, 0.7939], ["O", 0.386, 0.3516, 0.9058], ["O", 0.816, 0.1532, 0.6268], ["O", 0.6648, 0.324, 0.7368], ["O", 0.6877, 0.0098, 0.9127], ["O", 0.6662, 0.3247, 0.9656], ["O", 0.8318, 0.6718, 0.6306], ["O", 0.7043, 0.6588, 0.7856], ["Hf", 0.3747, 0.0544, 0.9325], ["O", 0.207, 0.3433, 0.85], ["O", 0.9458, 0.0012, 0.7371], ["Hf", 0.6665, 0.1832, 0.7053], ["O", 0.513, 0.5011, 0.6289], ["O", 0.3404, 0.3415, 0.6783], ["O", 0.8356, 0.6585, 0.9632], ["O", 0.0208, 0.1916, 0.9084], ["O", 0.5286, 0.1801, 0.9049], ["O", 0.1901, 0.5051, 0.9112], ["Hf", 0.3494, 0.3496, 0.8204], ["O", 0.4969, 0.9958, 0.6288], ["Sc", 0.3324, 0.4483, 0.9338], ["Sc", 0.8223, 0.3511, 0.7662], ["O", 0.1624, 0.8261, 0.9641], ["O", 0.3349, 0.6718, 0.9641], ["Sc", 0.4914, 0.325, 0.7509], ["O", 0.819, 0.8239, 0.6815], ["O", 0.5573, 0.0568, 0.8519], ["O", 0.1575, 0.0092, 0.6803], ["O", 0.0027, 0.3627, 0.7895], ["O", 0.8523, 0.3515, 0.9084], ["O", 0.2053, 0.2544, 0.7869], ["Hf", 0.881, 0.0556, 0.9338], ["O", 0.1461, 0.3213, 0.6283], ["O", 0.8144, 0.1756, 0.732], ["Sc", 0.768, 0.948, 0.7185], ["O", 0.7142, 0.3571, 0.8604], ["Sc", 0.9961, 0.8453, 0.6592], ["Hf", 0.4926, 0.3234, 0.6557], ["O", 0.218, 0.8464, 0.7355], ["Sc", 0.5108, 0.8734, 0.6586], ["Hf", 0.8168, 0.4518, 0.9392], ["Sc", 0.545, 0.6525, 0.7683], ["Hf", 0.0177, 0.8479, 0.9352], ["Sc", 0.963, 0.2994, 0.649], ["O", 0.3427, 0.8418, 0.9191], ["O", 0.0228, 0.4936, 0.8581], ["Hf", 0.6965, 0.1625, 0.8815], ["O", 0.6472, 0.819, 0.6295], ["O", 0.8657, 0.6683, 0.8503], ["Hf", 0.5089, 0.1263, 0.8158], ["O", 0.8422, 0.1617, 0.9648], ["O", 0.4752, 0.4964, 0.7375], ["O", 0.1847, 0.9881, 0.9148], ["O", 0.3438, 0.1586, 0.9645], ["O", 0.3382, 0.6833, 0.629], ["O", 0.8421, 0.3379, 0.6806], ["O", 0.1833, 0.3411, 0.9643], ["Sc", 0.8864, 0.347, 0.824], ["O", 0.0049, 0.6595, 0.9161], ["O", 0.7044, 0.201, 0.8001], ["Sc", 0.1588, 0.1767, 0.6575], ["Sc", 0.8335, 0.5001, 0.6587], ["O", 0.3907, 0.1983, 0.8453], ["Hf", 0.414, 0.8667, 0.7549], ["Sc", 0.669, 0.6537, 0.9335], ["O", 0.3148, 0.8276, 0.6823], ["Sc", 0.1811, 0.6761, 0.6529], ["O", 0.0105, 0.6678, 0.6802], ["O", 0.014, 0.0017, 0.6294], ["O", 0.331, 0.1853, 0.6284], ["O", 0.6682, 0.8383, 0.9641], ["O", 0.4075, 0.9506, 0.7918], ["O", 0.9855, 0.4808, 0.7364], ["Hf", 0.8875, 0.5474, 0.8764], ["O", 0.668, 0.3459, 0.6292], ["O", 0.2919, 0.6426, 0.7441], ["O", 0.0067, 0.513, 0.9642], ["O", 0.503, 0.6684, 0.9186], ["Hf", 0.5097, 0.3368, 0.8764], ["O", 0.8448, 0.8495, 0.9193], ["O", 0.0123, 0.2011, 0.6796], ["Hf", 0.523, 0.8476, 0.9348], ["O", 0.1694, 0.3367, 0.7336], ["O", 0.1638, 0.5189, 0.6883], ["O", 0.8763, 0.2106, 0.8589]]}, "definitions": "The barrier for holes is the channel's valence edge less the insulator's, and that for electrons is the insulator's conduction edge less the channel's. By our own rule, the glass's valence edge passes over one filled level for every 20 anions, which in oxides usually puts it 0.2 to 0.7 eV under the highest, and with nitrogen can put it further. Its conduction edge passes over up to as many empty levels that are spread over fewer than ten atoms.", "run_times": ["r²SCAN and HSE06 on the channel's crystal (8 atoms): 8 s on 16 vCPUs (Intel Xeon).", "melt, quench and vibrations of the glass with PET-MAD, 6 runs (99 atoms): 1,914 to 2,050 s each on 4 vCPUs (AMD EPYC).", "r²SCAN relaxation of the glass in the DFT code, 6 runs (99 atoms): 105 to 473 s each on 16 vCPUs (AMD EPYC, Intel Xeon).", "levels of the glass in the DFT code, once with HSE06 and twice with dielectric-dependent PBE0, 6 runs (99 atoms): 345 to 867 s each on 16 vCPUs (AMD EPYC, Intel Xeon).", "melt and quench of the insulator on the channel with PET-MAD, 10 runs (279 atoms): 714 to 1,307 s each on 16 vCPUs (AMD EPYC, Intel Xeon).", "r²SCAN relaxation of the stack in the DFT code, 10 runs (375 atoms): 202 to 486 s each on 16 vCPUs (AMD EPYC)."]}